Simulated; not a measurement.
{"formula": "MnIr6Ga5", "space_group": "Immm", "property": "magnetic moments under pressure", "method": {"name": "r²SCAN, from cells of slightly less and more volume with the shape and atoms relaxed, at 0 K", "program": "dft", "known_error": "In our tests of r²SCAN on three strongly magnetic metals, the net moment's fall with pressure was within 12% of the measured one in two of them, but three times too small in YFe₂, and in 29 crystals whose d ln m/d ln V was 1 or more, another meta-GGA found no magnetic order in half, and typically differed by a factor of two in the rest."}, "notes": ["The values leave out spin–orbit coupling.", "The remaining notes are on the crystal's structure and ground state.", "r²SCAN can give a metal moments that are too large, or that the real one lacks, and can choose the wrong order."], "caution": "The crystal's structure or ground state is in some doubt; see the notes after the results.", "values": {"log_moment_slope_with_log_volume": 0.3, "hydrostatic_bulk_modulus_GPa": 243}, "structure": {"cell": {"a": 4.273, "b": 6.065, "c": 12.827}, "sites": [["Mn", "2a", 0, 0, 0], ["Ir", "4h", 0, 0.2421, 0.5], ["Ir", "8l", 0, 0.2534, 0.1694], ["Ga", "2d", 0.5, 0, 0.5], ["Ga", "4i", 0, 0, 0.3321], ["Ga", "4j", 0.5, 0, 0.1607]], "relaxed_in": "r²SCAN", "starting_structure": "a calculated one from the Alexandria database"}, "ground_state": {"method": "r²SCAN", "program": "dft", "energy_above_hull_meV_per_atom": 0, "magnetic_order": "antiferromagnetic", "kind_of_order_is_decided_in_this_method": false}, "notes_on_the_results": {"notes": ["With 2% less and more volume (steps of 0.02 in ln V), and the shape and atoms relaxed, in the same magnetic order, the pressure changes by +5.09 and −4.61 GPa, which is a bulk modulus of 243 GPa. Each 1% of volume changes a by 0.33%, b by 0.35% and c by 0.33%.", "The integral of the spin density's size, which is 0.43 μB per atom, changes by −0.62% when squeezed and by +0.60% when stretched, so d ln m/d ln V is 0.30.", "The remaining notes are on the crystal's structure and ground state.", "The magnetic order is undecided, since the lowest states are too close to rank with confidence."]}, "run_times": {"this_property": ["r²SCAN relaxation in a fixed cell, 6 runs (48 atoms, 140 k-points, spin-polarised): from 1.9 min (2 steps) to 6.7 min (3 steps) on 16 vCPUs, summing to 18 min."]}}